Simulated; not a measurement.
{"formula": "Bi4FeAl7O18", "space_group": "P2", "property": "electronic permittivity and Born charges", "method": {"name": "HSE06 perturbation theory, with the ions held, on the structure from r²SCAN+U (U = 2.5 eV on Fe), in its magnetic order", "program": "dft", "known_error": "In our tests of HSE06 on 15 magnetic insulators, beside four in which it gave no value or didn't finish, the electronic permittivity was typically 6% from the measured one, and no crystal's mean error was much over 10%, except in two compounds of Eu, whose values were 20 and 51% too high."}, "notes": ["The indices and the reflectance, at normal incidence, hold well below the gap and above the vibrations, and the polarisability is by Clausius and Mossotti's relation. A single permittivity is a mean over directions, and the single index and the reflectance follow from the mean electronic permittivity. The principal indices are listed lowest first, and the birefringence is their spread.", "Tensors have x along a and y in the plane of a and b, and a Born tensor is that of the atom at its site's listed position, with a row for each direction of the field. An element's sites are numbered in the structure's order.", "The structure's stability wasn't tested in HSE06.", "The values leave out spin–orbit coupling.", "The remaining notes are on the crystal's structure and ground state.", "In our tests on oxides, the gap in r²SCAN with a U missed measured ones by 0.5 eV on average, and was about as often too wide as too narrow.", "r²SCAN+U can choose the wrong magnetic order, or give one to a crystal that really has none."], "structure": {"cell": {"a": 7.773, "b": 5.755, "c": 8.173, "beta": 90.15}, "sites": [["Bi", "2e", 0.1747, -0.0027, 0.3319], ["Bi", "2e", 0.3289, 0, 0.8295], ["Fe", "1a", 0, 0.2645, 0], ["Al", "1a", 0, 0.7424, 0], ["Al", "1d", 0.5, 0.2627, 0.5], ["Al", "1d", 0.5, 0.7397, 0.5], ["Al", "2e", 0.15, 0.5048, 0.6583], ["Al", "2e", 0.3552, 0.5027, 0.1626], ["O", "1b", 0, 0.5168, 0.5], ["O", "1c", 0.5, 0.4993, 0], ["O", "2e", 0.1283, 0.7484, 0.7934], ["O", "2e", 0.13, 0.2503, 0.7821], ["O", "2e", 0.1416, 0.5141, 0.0906], ["O", "2e", 0.148, 0.99, 0.0678], ["O", "2e", 0.3584, 0.0004, 0.5658], ["O", "2e", 0.3625, 0.5017, 0.584], ["O", "2e", 0.374, 0.2531, 0.2932], ["O", "2e", 0.3784, 0.7501, 0.2939]], "relaxed_in": "r²SCAN+U (U = 2.5 eV on Fe)", "starting_structure": "a guess, made by putting other elements into another crystal's structure, and relaxing or resizing it with learned potentials"}, "values": {"electronic_permittivity": 3.94, "refractive_index": 1.99, "principal_refractive_indices": [1.945, 1.996, 2.014], "birefringence": 0.07, "reflectance_below_the_gap": 0.109, "electronic_polarisability_Å3_per_formula_unit": 43.2, "electronic_permittivity_tensor": [[3.98, 0, 0], [0, 3.78, 0], [0, 0, 4.06]], "born_charges_e": [{"site": "Bi1", "mean": 4.08, "tensor": [[4.21, 0.08, 0.93], [-0.01, 3.16, -0.13], [1.21, 0.01, 4.86]]}, {"site": "Bi2", "mean": 4.05, "tensor": [[4.36, -0.08, -0.85], [-0.06, 3.2, 0.04], [-1.23, 0.07, 4.59]]}, {"site": "Fe", "mean": 3.44, "tensor": [[3.28, 0, -0.31], [0, 3.86, 0], [0.08, 0, 3.18]]}, {"site": "Al1", "mean": 2.92, "tensor": [[2.64, 0, -0.48], [0, 3.51, 0], [-0.09, 0, 2.61]]}, {"site": "Al2", "mean": 3.02, "tensor": [[3.01, 0, 0.31], [0, 3.16, 0], [-0.09, 0, 2.88]]}, {"site": "Al3", "mean": 3.0, "tensor": [[2.99, 0, 0.33], [0, 3.14, 0], [-0.08, 0, 2.88]]}, {"site": "Al4", "mean": 2.89, "tensor": [[2.59, 0.06, 0.1], [-0.01, 3.15, -0.05], [-0.04, -0.18, 2.93]]}, {"site": "Al5", "mean": 2.96, "tensor": [[2.85, -0.06, -0.08], [0.19, 3.16, 0.1], [0.19, -0.04, 2.85]]}, {"site": "O1", "mean": -2.18, "tensor": [[-2.13, 0, -0.61], [0, -2.08, 0], [-0.51, 0, -2.33]]}, {"site": "O2", "mean": -2.17, "tensor": [[-2.24, 0, 0.66], [0, -2.07, 0], [0.41, 0, -2.21]]}, {"site": "O3", "mean": -2.16, "tensor": [[-2.2, -0.4, -0.02], [-0.56, -2.36, -0.33], [0.15, -0.33, -1.92]]}, {"site": "O4", "mean": -2.25, "tensor": [[-2.35, 0.44, 0.09], [0.56, -2.29, 0.36], [0.31, 0.3, -2.11]]}, {"site": "O5", "mean": -2.12, "tensor": [[-2.3, -0.21, -0.36], [-0.25, -2.49, -0.2], [-0.49, -0.16, -1.58]]}, {"site": "O6", "mean": -2.5, "tensor": [[-1.96, 0.16, -0.1], [0.19, -1.83, 0.13], [0.37, 0.11, -3.7]]}, {"site": "O7", "mean": -2.45, "tensor": [[-1.98, 0.01, 0.02], [0.01, -1.57, -0.02], [-0.48, -0.03, -3.81]]}, {"site": "O8", "mean": -2.06, "tensor": [[-2.27, -0.01, 0.23], [0.02, -2.24, 0], [0.4, 0.03, -1.67]]}, {"site": "O9", "mean": -2.19, "tensor": [[-2.32, -0.38, 0.05], [-0.54, -2.29, 0.32], [-0.12, 0.34, -1.96]]}, {"site": "O10", "mean": -2.25, "tensor": [[-2.4, 0.35, 0.05], [0.46, -2.35, -0.36], [-0.13, -0.32, -1.99]]}]}, "ground_state": {"method": "r²SCAN+U", "program": "dft", "energy_above_hull_meV_per_atom": 7, "magnetic_order": "antiferromagnetic"}, "run_times": {"this_property": ["HSE06 single point (60 atoms, 9 k-points, spin-polarised): 4.5 min on 16 vCPUs (Intel Xeon).", "HSE06 DFPT permittivity and Born charges with their ground state (60 atoms, 9 k-points, further k-points of its own for the field's response, spin-polarised): 30 min on 32 vCPUs (Intel Xeon).", "Together these used 17 vCPU-hours."]}}